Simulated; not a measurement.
{"formula": "Sr2GaAl", "space_group": "P2_1/m", "property": "plasma frequency and Fermi velocity", "method": {"name": "r²SCAN", "program": "The DFT code and BoltzTraP2 26.3.1", "known_error": "In our tests on 28 metals, its plasma frequencies missed the measured ones by 13% in the median and were mostly too high, most of all in the magnets Fe and FeSn, at 1.7 and 2.6 times the measured."}, "notes": ["BoltzTraP2 interpolated the bands from 568 irreducible k-points. The sums over the Fermi surface are at 300 K, without spin–orbit coupling. The plasma frequency is Drude's, unscreened. All electrons are taken to have one mean free path λ, which isn't calculated. Correlations that make electrons heavier are left out."], "values": {"plasma_frequency_eV": 2.9, "rms_fermi_velocity_1e5_m_per_s": 3.76, "resistivity_times_mean_free_path_1e-16_ohm_m2": 23.6, "lowest_plasma_frequency_eV": 2.23, "highest_plasma_frequency_eV": 3.59, "resistivity_times_mean_free_path_along_best_axis_1e-16_ohm_m2": 15.6, "resistivity_times_mean_free_path_along_worst_axis_1e-16_ohm_m2": 37.1}, "structure": {"cell": {"a": 6.452, "b": 4.462, "c": 9.446, "beta": 106.98}, "sites": [["Sr", "2e", 0.2088, 0.25, 0.4261], ["Sr", "2e", 0.7173, 0.25, 0.9318], ["Ga", "2e", 0.1666, 0.25, 0.7787], ["Al", "2e", 0.6651, 0.25, 0.2773]], "relaxed_in": "r²SCAN", "starting_structure": "a calculated one from the Alexandria database"}, "ground_state": {"method": "r²SCAN", "program": "dft", "energy_above_hull_meV_per_atom": 34, "magnetic_order": "none"}, "notes_on_the_results": {"notes": ["The plasma frequency is 3.59 eV along b, 2.69 at 3° from [101] and 2.23 at 19° from [10−1], with a root mean square of 2.90. On their own k-mesh, these sums have 0.74 states per eV and atom at the Fermi level.", "The resistivity times λ is 15.6 × 10⁻¹⁶ Ω m² along b, 28.0 at 4° from [101] and 37.1 at 18° from [10−1], with a harmonic mean of 23.6."]}, "run_times": {"this_property": ["r²SCAN single point with band energies, 5 runs (8 atoms, 168 k-points): from 10 s (bands at 91 k-points) to 20 s (bands at 320 k-points) on 16 vCPUs (AMD EPYC), summing to 74 s.", "BoltzTraP2, band interpolation and Boltzmann transport, 3 runs (8 atoms, 6 bands): from 4 s (91 irreducible k-points) to 5 s (568 irreducible k-points) on 4 vCPUs (AMD EPYC), summing to 13 s.", "Together these used 21 vCPU-minutes."]}}